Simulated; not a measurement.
{"formula": "MgAu2Ga", "space_group": "P6_3/mmc", "property": "Seebeck coefficient against doping and temperature", "of": {"carriers": "holes"}, "method": {"name": "Boltzmann equation at a constant relaxation time, on HSE06's bands with spin–orbit coupling, as our own script fitted them to its levels and r²SCAN's", "program": "The DFT code and BoltzTraP2 26.3.1", "known_error": "In our tests on five undoped semimetals at 300 K, it had the wrong sign in two, and missed the measured coefficients by 8 to 79 μV/K, while it gave another, Fe₂VAl, a false gap of about 1 eV. In later tests with the DFT code on ScAs and WSi₂, whose bands overlap by over 1 eV, it had the right signs, and missed their small coefficients by up to 7 μV/K. Our only test on a doped crystal whose bands overlap by over 0.1 eV in r²SCAN was Cu₃SbSe₄, which is really a semiconductor, and there it missed measured coefficients by up to 370 μV/K."}, "notes": ["Each mass is that of one parabolic band with as many holes and the same conductivity or Seebeck coefficient. Those are of the holes alone, and count the undoped crystal's own among them. The Seebeck mass is null where no such band was found.", "The values without an axis are for grains of all orientations side by side.", "While one sign of carrier conducts, the coefficient depends on how the relaxation time changes with energy, and not on its length. The second set of values has scattering in proportion to the density of states, which in doped crystals missed measurements by more, nearly always falling short, and sometimes had the wrong sign. Among undoped semimetals it had the measured sign in CoSi, NbP, NbAs, TaAs and ScAs, but on r²SCAN's bands not in Fe₂VAl.", "Doping only moves the Fermi level in the static crystal's bands, which is crude at 10²¹ per cm³. Phonon drag and polarons are left out, and whether the crystal can be so doped or so heated isn't calculated."], "caution": "Some of these results are doubtful; see the notes after them.", "structure": {"cell": {"a": 4.387, "c": 8.682}, "sites": [["Mg", "2c", "1/3", "2/3", 0.25], ["Au", "4f", "1/3", "2/3", 0.5897], ["Ga", "2a", 0, 0, 0]], "relaxed_in": "r²SCAN", "starting_structure": "a measured one from the Crystallography Open Database"}, "values": {"seebeck_coefficient_microvolt_per_K": null}, "ground_state": {"method": "r²SCAN", "program": "dft", "energy_above_hull_meV_per_atom": 0, "magnetic_order": "none"}, "notes_on_the_results": {"notes": ["The interpolation misses further points by about 18 meV, which is more than our check allows. So the figures are only a guide, and aren't counted as this crystal's values.", "The bands are r²SCAN's, corrected by a fit to HSE06's own levels at 62 k-points. Near the edges the fit misses a point that is left out of it by about 29 meV, on average.", "The bands have an overlap of 4.47 eV, against an overlap of 4.09 eV in r²SCAN with spin–orbit coupling. A narrow gap or an overlap can change much with the method, and these results with it. HSE06 was made self-consistent on a thin k-mesh, which can widen a narrow gap by about 0.05 eV.", "Within 0.3 eV of their top, the valence bands have maxima at A (one valley) and at a point near k = (0, 0, 0.21) (2 valleys, 0.05 eV lower). Here k is in the reciprocal axes of the conventional cell. Valleys with a barrier of under 15 meV between them count as one.", "BoltzTraP2 interpolated the bands from 722 k-points that symmetry leaves distinct, and misses further points in and around the overlap by about 18 meV.", "If the real crystal has a gap, even HSE06 may leave it too narrow or closed, since the structure was relaxed without one, which can move the bonds that set it.", "The undoped crystal's own electrons and holes change the coefficient by 10 μV/K or more up to 10²⁰ per cm³ at 300 K, up to 10²¹ at 600 K and up to 10²¹ at 900 K, and the second set's often at heavier doping and lower temperature too. Those values hang on the overlap, and on giving electrons and holes the same relaxation time.", "The undoped values hang on the overlap, and the coefficient above all on the assumption that electrons and holes have the same relaxation time. At 300, 600 and 900 K the two sets disagree even in its sign, so the bands alone don't settle it.", "The highest power factor is sought among the dopings of 10¹⁷ to 10²¹ per cm³ that give the coefficient the carriers' own sign, and leave the Fermi level within 0.5 eV of the overlap. At 600 and 900 K it is still rising at one of those limits. At 300, 600 and 900 K its coefficient is under 100 μV/K in size, so the carriers' own conduction of heat would leave a poor thermoelectric."]}, "run_times": {"this_property": ["r²SCAN+SOC single point with band energies, 12 runs (8 atoms, 500 k-points): from 13 s (bands at 8 k-points) to 33 s (bands at 85 k-points) on 16 vCPUs (AMD EPYC), summing to 4.4 min.", "Gaussian-process model of a hybrid's correction to the bands, 5 runs: 1 to 2 s each on 4 vCPUs (AMD EPYC), summing to 6 s.", "HSE06+SOC single point with band energies, 4 runs (8 atoms, 32 k-points, light settings): from 3.7 min (bands at 12 k-points) to 6.5 min (bands at 18 k-points) on 16 vCPUs (AMD EPYC), summing to 19 min.", "BoltzTraP2, band interpolation and Boltzmann transport (8 atoms, 12 bands, 722 irreducible k-points): 50 s on 4 vCPUs (AMD EPYC).", "BoltzTraP2, band interpolation and search for valleys (8 atoms, 12 bands, 722 irreducible k-points): 38 s on 4 vCPUs (AMD EPYC).", "Together these used 6.4 vCPU-hours."]}}